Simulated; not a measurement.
{"formula": "La5Ge3", "space_group": "P6_3/mcm", "property": "magnetic order and moments", "units": {"net spin moment": "μB per formula unit", "spin moment of La": "μB"}, "notes": ["An atom's calculated moment is the spin within a sphere whose radius is about 0.4 of its shortest bond. That isn't what is measured: in an ionic crystal it leaves out part of the ion's spin, a tenth in one test. So no difference from a measured moment is worked out.", "A ground state's magnetic order is among collinear orders.", "A ground state's net spin moment is of the spins alone.", "A ground state's spin moment of La is of the spin within an atomic sphere.", "A hybrid's magnetic order is among a few collinear orders from r²SCAN's search.", "The starting structure is a calculated one from the Materials Project, with 16 atoms in the primitive cell.", "Each ground state has the lowest of a few collinear magnetic orders, which needn't be the real crystal's.", "A method without structure_from relaxed the crystal itself. Its time sums all of its runs on this crystal, with any search of magnetic orders. A method with structure_from starts from that ground state, whose runs its time leaves out, and so does one with relaxed_again_from, which then relaxes the crystal by its own method. Runs on elements and free atoms, which many crystals share, are mostly left out too. Machines differ, so like runs' times can differ severalfold. K-points are counted before symmetry."], "calculated": {"the local density approximation": [{"method": "LDA", "program": "our DFT code", "values": {"magnetic order": "none", "net spin moment": 0.0, "spin moment of La": 0.0}, "vCPU_hours": 1.4, "longest_run": "Our DFT code, LDA single point (16 atoms, 96 k-points, spin-polarised, light settings): 2.4 min on 4 vCPUs (Intel Xeon)"}], "GGAs": [{"method": "AM05", "program": "VASP 6.6.1", "values": {"magnetic order": "none", "net spin moment": 0.0, "spin moment of La": 0.0}}, {"method": "BLYP", "program": "our DFT code", "values": {"magnetic order": "none", "net spin moment": 0.0, "spin moment of La": 0.0}, "vCPU_hours": 1.4, "longest_run": "Our DFT code, BLYP single point (16 atoms, 80 k-points, spin-polarised, light settings): 2.4 min on 4 vCPUs (Intel Xeon)"}, {"method": "PBE", "program": "VASP 6.6.1", "values": {"magnetic order": "none", "net spin moment": 0.0, "spin moment of La": 0.0}}, {"method": "PBE", "program": "our DFT code", "values": {"magnetic order": "none", "net spin moment": 0.0, "spin moment of La": 0.0}, "vCPU_hours": 1.5, "longest_run": "Our DFT code, PBE single point (16 atoms, 80 k-points, spin-polarised, light settings): 2.4 min on 4 vCPUs (Intel Xeon)"}, {"method": "PBEsol", "program": "our DFT code", "values": {"magnetic order": "none", "net spin moment": 0.0, "spin moment of La": 0.0}, "vCPU_hours": 1.4, "longest_run": "Our DFT code, PBEsol single point (16 atoms, 96 k-points, spin-polarised, light settings): 2.1 min on 4 vCPUs (Intel Xeon)"}, {"method": "PBEsol", "program": "VASP 6.6.1", "values": {"magnetic order": "none", "net spin moment": 0.0, "spin moment of La": 0.0}}, {"method": "revPBE", "program": "our DFT code", "values": {"magnetic order": "none", "net spin moment": 0.0, "spin moment of La": 0.0}, "vCPU_hours": 1.7, "longest_run": "Our DFT code, revPBE relaxation (16 atoms, 150 k-points, spin-polarised, 5 steps): 61 s on 16 vCPUs (AMD EPYC)"}, {"method": "RPBE", "program": "our DFT code", "values": {"magnetic order": "none", "net spin moment": 0.0, "spin moment of La": 0.0}, "vCPU_hours": 2.3, "longest_run": "Our DFT code, RPBE single point (16 atoms, 80 k-points, spin-polarised, light settings): 2.3 min on 4 vCPUs (Intel Xeon)"}], "GGAs with dispersion forces": [{"method": "BEEF-vdW", "program": "VASP 6.6.1", "values": {"magnetic order": "none", "net spin moment": 0.0, "spin moment of La": 0.0}}, {"method": "optB86b-vdW", "program": "VASP 6.6.1", "values": {"magnetic order": "none", "net spin moment": 0.0, "spin moment of La": 0.0}}, {"method": "optB88-vdW", "program": "VASP 6.6.1", "values": {"magnetic order": "none", "net spin moment": 0.0, "spin moment of La": 0.0}}, {"method": "PBE+D3", "program": "our DFT code", "values": {"magnetic order": "none", "net spin moment": 0.0, "spin moment of La": 0.0}, "vCPU_hours": 1.7, "longest_run": "Our DFT code, PBE+D3 single point (16 atoms, 96 k-points, spin-polarised, light settings): 94 s on 4 vCPUs (Intel Xeon)"}, {"method": "rev-vdW-DF2", "program": "VASP 6.6.1", "values": {"magnetic order": "none", "net spin moment": 0.0, "spin moment of La": 0.0}}, {"method": "revPBE+D3", "program": "our DFT code", "values": {"magnetic order": "none", "net spin moment": 0.0, "spin moment of La": 0.0}, "vCPU_hours": 1.5, "longest_run": "Our DFT code, revPBE+D3 relaxation (16 atoms, 150 k-points, spin-polarised, 5 steps): 47 s on 16 vCPUs (Intel Xeon)"}, {"method": "rVV10", "program": "VASP 6.6.1", "values": {"magnetic order": "none", "net spin moment": 0.0, "spin moment of La": 0.0}}, {"method": "vdW-DF-cx", "program": "VASP 6.6.1", "values": {"magnetic order": "none", "net spin moment": 0.0, "spin moment of La": 0.0}}, {"method": "vdW-DF2", "program": "VASP 6.6.1", "values": {"magnetic order": "none", "net spin moment": 0.0, "spin moment of La": 0.0}}, {"method": "vdW-DF3-opt2", "program": "VASP 6.6.1", "values": {"magnetic order": "none", "net spin moment": 0.0, "spin moment of La": 0.0}}], "meta-GGAs": [{"method": "LAK", "program": "VASP 6.6.1", "qualified_as": {"magnetic order": "undecided"}, "values": {"magnetic order": "ferromagnetic", "net spin moment": 0.91, "spin moment of La": 0.12}}, {"method": "MS2", "program": "VASP 6.6.1", "qualified_as": {"magnetic order": "undecided"}, "notes": ["In our tests on magnetic metals, MS2's runs in VASP on one structure settled in states up to 0.17 eV per atom apart."], "values": {"magnetic order": "ferromagnetic", "net spin moment": 1.11, "spin moment of La": 0.1}}, {"method": "revTPSS", "program": "VASP 6.6.1", "values": {"magnetic order": "none", "net spin moment": 0.0, "spin moment of La": 0.0}}, {"method": "r²SCAN", "program": "our DFT code", "qualified_as": {"magnetic order": "undecided"}, "values": {"magnetic order": "ferromagnetic", "net spin moment": 1.38, "spin moment of La": 0.15}, "vCPU_hours": 3.4, "longest_run": "Our DFT code, r²SCAN single point with band energies (16 atoms, 252 k-points, bands at 68 k-points, spin-polarised): 3.4 min on 4 vCPUs (Intel Xeon 6975P-C)"}, {"method": "r²SCAN", "program": "VASP 6.6.1", "qualified_as": {"magnetic order": "undecided"}, "values": {"magnetic order": "ferromagnetic", "net spin moment": 1.33, "spin moment of La": 0.14}}, {"method": "r²SCAN", "program": "ABINIT 10.8.3", "qualified_as": {"magnetic order": "undecided"}, "values": {"magnetic order": "ferromagnetic", "net spin moment": 1.36, "spin moment of La": 0.15}}, {"method": "r²SCAN+D3", "program": "our DFT code", "qualified_as": {"magnetic order": "undecided"}, "values": {"magnetic order": "ferromagnetic", "net spin moment": 1.42, "spin moment of La": 0.15}, "vCPU_hours": 2.9, "longest_run": "Our DFT code, r²SCAN+D3 single point (16 atoms, 80 k-points, spin-polarised, light settings): 2.1 min on 4 vCPUs (Intel Xeon)"}, {"method": "r²SCAN+D4", "program": "our DFT code", "qualified_as": {"magnetic order": "undecided"}, "values": {"magnetic order": "ferromagnetic", "net spin moment": 1.41, "spin moment of La": 0.15}, "vCPU_hours": 2.5, "longest_run": "Our DFT code, r²SCAN+D4 single point (16 atoms, 80 k-points, spin-polarised, light settings): 2.1 min on 4 vCPUs (AMD EPYC)"}, {"method": "r²SCAN+rVV10", "program": "our DFT code", "qualified_as": {"magnetic order": "undecided"}, "values": {"magnetic order": "ferromagnetic", "net spin moment": 1.46, "spin moment of La": 0.15}, "vCPU_hours": 2.8, "longest_run": "Our DFT code, r²SCAN+rVV10 single point (32 atoms, 48 k-points, spin-polarised, light settings): 66 s on 16 vCPUs (Intel Xeon)"}, {"method": "SCAN", "program": "VASP 6.6.1", "values": {"magnetic order": "ferromagnetic", "net spin moment": 2.9, "spin moment of La": 0.32}}], "hybrid functionals": [{"method": "B3LYP", "program": "our DFT code", "values": {"magnetic order": "none", "net spin moment": 0.0, "spin moment of La": 0.0}, "vCPU_hours": 33, "longest_run": "Our DFT code, B3LYP relaxation (16 atoms, 36 k-points, spin-polarised, 5 steps): 35 min on 16 vCPUs (Intel Xeon)"}, {"method": "HSE06", "program": "our DFT code", "qualified_as": {"magnetic order": "undecided"}, "values": {"magnetic order": "ferromagnetic", "net spin moment": 1.44, "spin moment of La": 0.13}, "vCPU_hours": 16, "longest_run": "Our DFT code, HSE06 relaxation (16 atoms, 36 k-points, spin-polarised, 4 steps): 26 min on 16 vCPUs (AMD EPYC)"}, {"method": "HSE06", "program": "VASP 6.6.1", "values": {"magnetic order": "none", "net spin moment": 0.0, "spin moment of La": 0.0}}, {"method": "HSE06+D3", "program": "our DFT code", "qualified_as": {"magnetic order": "undecided"}, "values": {"magnetic order": "ferromagnetic", "net spin moment": 1.55, "spin moment of La": 0.13}, "vCPU_hours": 18, "longest_run": "Our DFT code, HSE06+D3 relaxation (16 atoms, 36 k-points, spin-polarised, 5 steps): 23 min on 16 vCPUs (AMD EPYC)"}, {"method": "HSEsol", "program": "our DFT code", "qualified_as": {"magnetic order": "undecided"}, "values": {"magnetic order": "ferromagnetic", "net spin moment": 1.44, "spin moment of La": 0.13}, "vCPU_hours": 21, "longest_run": "Our DFT code, HSEsol relaxation (16 atoms, 36 k-points, spin-polarised, 5 steps): 36 min on 16 vCPUs (Intel Xeon)"}, {"method": "PBE0", "program": "our DFT code", "qualified_as": {"magnetic order": "undecided"}, "values": {"magnetic order": "ferromagnetic", "net spin moment": 0.89, "spin moment of La": 0.11}, "vCPU_hours": 16, "longest_run": "Our DFT code, PBE0 relaxation (16 atoms, 36 k-points, spin-polarised, 6 steps): 24 min on 16 vCPUs (AMD EPYC)"}, {"method": "r²SCAN0", "program": "our DFT code", "qualified_as": {"magnetic order": "undecided"}, "values": {"magnetic order": "ferromagnetic", "net spin moment": 1.53, "spin moment of La": 0.15}, "vCPU_hours": 15, "longest_run": "Our DFT code, r²SCAN0 relaxation (16 atoms, 36 k-points, spin-polarised, 4 steps): 16 min on 16 vCPUs (AMD EPYC)"}, {"method": "r²SCANh", "program": "our DFT code", "qualified_as": {"magnetic order": "undecided"}, "values": {"magnetic order": "ferromagnetic", "net spin moment": 1.58, "spin moment of La": 0.16}, "vCPU_hours": 13, "longest_run": "Our DFT code, r²SCANh relaxation (16 atoms, 36 k-points, spin-polarised, 4 steps): 16 min on 16 vCPUs (AMD EPYC)"}]}, "without_a_value": [{"methods": ["r²SCAN-L in VASP"], "why": "Our set-up doesn't run it."}, {"methods": ["OFR2 in VASP"], "why": "Our set-up doesn't run it."}]}